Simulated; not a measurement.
{"formula": "Ca7Pd3", "space_group": "P6_3mc", "property": "electric field gradients and quadrupole couplings", "method": {"name": "r²SCAN", "program": "our DFT code", "known_error": "In our tests on 74 crystals, 83 quadrupole couplings of various elements lay typically 10% from the measured ones, and within 25% four times in five, though small ones can be far off."}, "notes": ["The gradients are for atoms at rest. Vzz is the tensor's principal value of largest size. A coupling is the size of eQVzz/h, for the isotope's tabulated quadrupole moment Q (Stone, IAEA, INDC(NDS)-0833, 2021). A site's number counts its element's sites in the structure's order.", "The gradient at Pd is what is left of large parts that cancel. In our repeats of gradients over 0.3 × 10²¹ V/m² that passed our other checks, our DFT code's and VASP's sizes differed by over a quarter at 3 of 36 sites of Pd and 12 of 55 of Pt."], "caution": "Some of these results are doubtful; see the notes after them.", "structure": {"cell": {"a": 10.201, "c": 6.556}, "sites": [["Ca", "2b", "1/3", "2/3", 0], ["Ca", "6c", 0.1256, 0.8744, 0.224], ["Ca", "6c", 0.4594, 0.5406, 0.5306], ["Pd", "6c", 0.1881, 0.8119, 0.7976]], "relaxed_in": "r²SCAN", "starting_structure": "a calculated one from the Open Quantum Materials Database"}, "values": {"sites": {"Ca1": {"Vzz_1e21_V_per_m2": 0.24, "asymmetry": 0.0, "Vzz_axis": "along c", "isotope": "43Ca", "quadrupole_coupling_size_MHz": 0.239, "highest_NQR_line_MHz": 0.051}, "Ca2": {"Vzz_1e21_V_per_m2": 2.26, "asymmetry": 0.66, "Vzz_axis": "at 85° to its shortest bond (to Pd)", "isotope": "43Ca", "quadrupole_coupling_size_MHz": 2.23, "highest_NQR_line_MHz": 0.456}, "Ca3": {"Vzz_1e21_V_per_m2": 1.94, "asymmetry": 0.59, "Vzz_axis": "at 83° to its shortest bond (to Pd)", "isotope": "43Ca", "quadrupole_coupling_size_MHz": 1.92, "highest_NQR_line_MHz": 0.396}, "Pd": {"Vzz_1e21_V_per_m2": 4.17, "asymmetry": 0.13, "isotope": "105Pd", "quadrupole_coupling_size_MHz": 66.5, "highest_NQR_line_MHz": 19.9}}}, "ground_state": {"method": "r²SCAN", "program": "our DFT code", "energy_above_hull_meV_per_atom": 19, "magnetic_order": "none"}, "notes_on_the_results": {"notes": ["At Pd, a coarser mesh of k-points may change the gradient by up to a quarter, or by 0.04 × 10²¹ V/m² where it is small.", "The remaining notes are on the crystal's structure and ground state.", "The crystal lies 19 meV per atom above another structure of this formula, one built by analogy with a form of Sr₇Pt₃, in space group Pnma."]}, "run_times": {"this_property": ["Our DFT code, r²SCAN single point with electric field gradients, 2 runs (20 atoms): 29 s (200 k-points) and 50 s (490 k-points) on 16 vCPUs (Intel Xeon)."]}}